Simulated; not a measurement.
{"formula": "SrMnSbO6", "space_group": "P312", "property": "magnetic ordering temperature, exchange couplings and magnons", "method": {"name": "r²SCAN linear response, with a classical Monte Carlo", "program": "The DFT code and UppASD 6.0.2"}, "notes": ["The spins are turned slightly, with all the electrons free to relax, and the energy is mapped on E = −Σ J e·e over pairs of unit vectors, so a positive J favours parallel spins.", "The response leaves out the U with which the crystal was relaxed.", "The Curie–Weiss temperature is much rougher than an ordering temperature, and can have the wrong sign where couplings compete.", "A coupling's neighbours are the number of such pairs that an atom of its first site has, on average.", "The values leave out spin–orbit coupling.", "The remaining notes are on the crystal's structure and ground state.", "r²SCAN+U can choose the wrong magnetic order, or give one to a crystal that really has none."], "caution": "Some of these results are doubtful; see the notes after them.", "values": {"curie_temperature_K": 232, "mean_field_temperature_K": 318, "curie_weiss_temperature_K": 318, "model_keeps_the_order": true, "magnon_bandwidth_meV": 123, "spin_wave_stiffness_meV_Å2": 355, "exchange_stiffness_pJ_per_m": 2.3, "mean_spins_with_what_they_induce_μB": {"Mn": 2.0}, "chief_couplings": [{"pair": "Mn–Mn", "distance_Å": 5.12, "neighbours": 6, "J_meV": 11.8}, {"pair": "Mn–Mn", "distance_Å": 5.42, "neighbours": 2, "J_meV": 1.9}, {"pair": "Mn–Mn", "distance_Å": 7.46, "neighbours": 6, "J_meV": 1.0}, {"pair": "Mn–Mn", "distance_Å": 7.46, "neighbours": 6, "J_meV": 0.1}]}, "structure": {"cell": {"a": 5.119, "c": 5.425}, "sites": [["Sr", "1a", 0, 0, 0], ["Mn", "1d", "1/3", "2/3", 0.5], ["Sb", "1f", "2/3", "1/3", 0.5], ["O", "6l", 0.0135, 0.3863, 0.2999]], "relaxed_in": "r²SCAN+U (U = 1.7 eV on Mn)", "starting_structure": "a calculated one from the Alexandria database"}, "ground_state": {"method": "r²SCAN+U", "program": "dft", "energy_above_hull_meV_per_atom": 128, "magnetic_order": "ferromagnetic"}, "notes_on_the_results": {"notes": ["An oxide or a halide without a gap is often a false metal, whose couplings can be far from the real crystal's.", "In this calculation it is a metal.", "All of one atom's couplings add up to: Mn +82.1 meV. The model fades them out between 12 and 24 Å, and each sum is of the faded ones, though the chief couplings are given whole.", "In the model this order is stable against every small turn, so no spiral, canting or other order lies lower.", "The magnons are from linear spin-wave theory without anisotropy. Their stiffness is the geometric mean of three principal values that run from 150 to 540 meV Å². The higher magnons would be broadened by the electrons' spin flips.", "The response is on a k-mesh of 900 points, with a smearing of 0.1 eV.", "A metal's distant couplings converge slowly. In our test on 142 metals of up to 16 atoms, by the force theorem, a k-mesh 1.5 times as fine, with the couplings faded out by 36 Å, changed the mean-field temperature by a median 1%. It changed those stiffnesses and magnon speeds that we would give as values by a median 3%, and one in ten by over 14%, and it reversed the order's stability against small turns in 9 of the metals.", "The remaining notes are on the crystal's structure and ground state.", "The Mn ions lie on a symmetry axis and, by a rough count from the net moment, may have their d level partly filled. Uniform strains that split it led to no clearly lower state, but no run started from a Jahn–Teller distortion that alternates from ion to ion. So r²SCAN+U could have missed a gap that needs such a distortion, or an order of the orbitals or charges.", "The crystal comes out as a metal with its U, which suits insulators: a U favours moments, and an order of charges or orbitals that would open a gap can be missed."]}, "run_times": {"this_property": ["r²SCAN single point (9 atoms, 150 k-points, spin-polarised, light settings): 17 s on 4 vCPUs (AMD EPYC).", "r²SCAN single point with exchange couplings (9 atoms, 900 k-points, spin-polarised): 10 min on 4 vCPUs (Intel Xeon).", "UppASD, classical Heisenberg Monte Carlo temperature scan with the model's ground state and spin waves (1 spin and 232 couplings per cell, supercells of some thousands of spins): 2.5 min on 2 vCPUs (AMD EPYC).", "Together these used 48 vCPU-minutes."]}}